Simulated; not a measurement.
{"formula": "Ag2HgGeTe2S2", "space_group": "C2", "property": "lattice thermal conductivity", "of": {"temperature_K": 600}, "method": {"name": "the phonons' Boltzmann equation with three-phonon, four-phonon and isotope scattering, and wave-like tunnelling between branches, on forces from r²SCAN+rVV10", "program": "The DFT code, phono3py 4.13 and FourPhonon 1.3, with our own scripts for the force constants", "known_error": "In our tests near 300 K, some in PBEsol, crystals that were too anharmonic for this method or had imaginary modes came out at 0.3 to 4 times the measured value."}, "notes": ["Te and S are ordered here on sites with like surroundings, over which a real sample may mix them at random. The conductivity is the ordered model's. Scattering by disorder is left out, so the disordered alloy's may be several times lower, above all where it mixes unlike masses.", "Wavevectors q are in the reciprocal axes of the conventional cell.", "The values leave out spin–orbit coupling.", "The remaining notes are on the crystal's structure and ground state.", "r²SCAN+rVV10 puts Cu's and Ag's filled d levels too high, so such a compound's gap is typically 0.6 to 1.1 eV too narrow, and can close.", "With spin–orbit coupling a gap in r²SCAN+rVV10 is usually too narrow, so it needn't be nearer the real one than the gap without."], "caution": "Some of these results are doubtful; see the notes after them.", "values": {"conductivity_W_per_m_K": null}, "structure": {"cell": {"a": 13.286, "b": 5.929, "c": 5.912, "beta": 114.69}, "sites": [["Ag", "4c", 0.245, 0, 0.3191], ["Hg", "2a", 0, 0.4226, 0], ["Ge", "2b", 0, 0.9197, 0.5], ["Te", "4c", 0.139, 0.1829, 0.8427], ["S", "4c", 0.1063, 0.7268, 0.3582]], "relaxed_in": "r²SCAN+rVV10", "starting_structure": "a calculated one from the Open Quantum Materials Database"}, "ground_state": {"method": "r²SCAN+rVV10", "program": "dft", "energy_above_hull_meV_per_atom": 47, "magnetic_order": "none"}, "notes_on_the_results": {"notes": ["The conductivity isn't settled, since in displacements as large as thermal motion's at 600 K the cubic forces are 35.5% of the harmonic ones, and we trust force constants of the lattice at rest only up to 30%. The fitted force constants give no imaginary phonon.", "Its phonons' widths are on average 35.1% of their frequencies, counting none as over 100%, where we trust this perturbation theory only up to 8%. Without four-phonon scattering, whose calculated rates are unsure once they are so high, the mean width would be 17.0%. The solution itself came to 0.27 W/(m K), as a mean over directions. That and the figures below may be far off, and count as no values. In our tests, crystals that were too anharmonic mostly came out at 0.4 to 0.9 times their measured conductivities, but CuI at 4 times. The force constants were fitted to the forces in 178 randomly displaced supercells, with Born charges found by perturbation theory with r²SCAN.", "By direction, the solution came to 0.30 W/(m K) along a, 0.26 along b and 0.27 along c.", "The heat capacity is 1.55 MJ/(m³ K). In displacements as large as classical thermal motion's, the cubic forces are 36% of the harmonic ones. The strongest bonds set that figure, which says little of a loosely held atom. Over all the modes, most of which carry little heat, the phonons' widths are on average 35.1% of their frequencies, and would be 17.0% without four-phonon scattering. Four-phonon collisions make 54% of the scattering of those that carry the heat.", "Half of the heat is carried by phonons below 17 cm⁻¹, and nine tenths below 101, in a spectrum that reaches 381 and whose widest gap runs from 262 to 335. Half is carried by free paths of over 1.3 nm, in modes that hold 0.51% of the heat capacity. Half is carried by phonons that are faster than 1.1 km/s, and half by those that live longer than 1.2 ps. These medians follow whichever modes still carry the heat, so more scattering can raise them.", "By frequency, in steps of 25 cm⁻¹ from zero, the shares of the heat are 60, 14, 13, 3, 2, 2, 0, 1 and 1%, with 4% above 225. By branch, counted from the lowest at each wavevector, the first 6 carry 25, 29, 8, 3, 4 and 2%, and the other 18 together 29%.", "These are the 8 modes with the largest shares of the heat on this mesh of 1,430 wavevectors, each with its number of equivalent wavevectors, its frequency, speed and lifetime, and their joint share: branch 1 at q = (0, 0, 1/13), ×2, 6 cm⁻¹, 1.4 km/s, 24 ps, 4.5%; branch 2 at q = (1/5, 0, 0), ×2, 10 cm⁻¹, 1.6 km/s, 14 ps, 4.1%; branch 2 at q = (0, 1/11, 1/13), ×4, 11 cm⁻¹, 1.9 km/s, 5.5 ps, 3.7%; branch 1 at q = (1/5, 0, 0), ×2, 8 cm⁻¹, 1.5 km/s, 12 ps, 3.0%; branch 2 at q = (0, 1/11, 0), ×2, 9 cm⁻¹, 1.6 km/s, 9.1 ps, 2.8%; branch 1 at q = (1/5, 0, −1/13), ×2, 6 cm⁻¹, 1.1 km/s, 19 ps, 2.6%; branch 1 at q = (0, 1/11, 1/13), ×4, 8 cm⁻¹, 1.1 km/s, 8.7 ps, 2.1%; branch 3 at q = (0, 0, 1/13), ×2, 14 cm⁻¹, 2.7 km/s, 2.9 ps, 2.0%. The modes nearest Γ also stand for the longer waves that the mesh misses, so their shares, and those of the lowest frequencies, depend on the mesh. The four-phonon rates are sampled at random, so the lifetime and share of a mode that is scattered mostly that way can be far off.", "It would be 26% higher without four-phonon scattering, the same with one isotope of each element, and the same by relaxation times. Tunnelling between modes gives 83% of it, or 0.23 W/(m K), which is left out of the shares of the heat above. Our own correction for the longest sound waves, which phono3py's mesh samples poorly, gives 2% of the conductivity. In grains of 100 nm, whose walls scatter every phonon, it is 0.27 W/(m K), or 100% as much. That includes 0.23 W/(m K) of tunnelling, which was calculated again with the walls' scattering added to the modes' widths. Of the heat in those grains, tunnelling aside, half is carried below 19 cm⁻¹ and nine tenths below 116, and the lowest three branches carry 60%. With tunnelling, the conductivity within such a grain is 0.29 W/(m K) along a, 0.26 along b and 0.27 along c. Tunnelling isn't calculated again for the mean values without four-phonon scattering and with one isotope of each element, but is held at 0.23 W/(m K).", "By the fitted force constants, the lowest optical mode at Γ is 23 cm⁻¹, with 49% of its kinetic energy on Hg, 30% on Ag and 18% on Te; and the lowest mode of the waves that double the cell, at q = (1, 0, 1/2), is 10 cm⁻¹, with 56% of its kinetic energy on Ag, 23% on Te and 19% on Hg. Under 40 cm⁻¹ the fit can be off by tens of cm⁻¹, and can hide a weak instability. A mode can be low because its atoms are heavy, so these shares needn't show which atom is held most loosely.", "At 600 K its phonons are strongly damped. Heat then also shifts their frequencies, which is left out, and can change the value by a third or more.", "In its harmonic spectrum, by frozen waves, a mode at Γ or on the zone's boundary is too soft, beside the calculation's noise, to be sure of its frequency or that it's real."]}, "run_times": {"this_property": ["Drawing of randomly displaced supercells: 1 s on 4 vCPUs (AMD EPYC).", "r²SCAN+rVV10 single point, 182 runs: from 15 s (24 atoms, 45 k-points) to 2.0 min (40 atoms, 60 k-points) on 16 vCPUs (AMD EPYC), summing to 94 min.", "r²SCAN DFPT permittivity and Born charges with their ground state (8 atoms, 200 k-points, further k-points of its own for the field's response): 2.1 min on 16 vCPUs (Intel Xeon).", "phono3py and FourPhonon, phonon Boltzmann transport with three-phonon scattering and randomly sampled four-phonon processes, after a fit of force constants to given forces (8 atoms, 1,430 three-phonon q-points): 6.7 min on 16 vCPUs (Intel Xeon).", "Together these used 27 vCPU-hours."]}}